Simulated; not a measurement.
{"formula": "TiW7", "space_group": "Im-3m", "property": "lattice thermal conductivity", "of": {"temperature_K": 600}, "method": {"name": "the phonons' Boltzmann equation with three-phonon, four-phonon and isotope scattering but none by electrons, and wave-like tunnelling between branches, on forces from r²SCAN", "program": "The DFT code, phono3py 4.13 and FourPhonon 1.3, with our own scripts for the force constants", "known_error": "In our test on six metals, against the lattice's part in published calculations that have the electrons' scattering, three came within 15% and three were about 2 to 4 times too high, and four carbides and nitrides that we checked for their high values were 4 to 9 times too high."}, "notes": ["The conductivity is the ordered model's. Scattering by disorder is left out, so the disordered alloy's may be several times lower, above all where it mixes unlike masses.", "The conductivity is a mean over directions, for the perfect lattice as it is at 0 K, whether or not that survives to this temperature.", "The force constants were fitted to the forces in 62 randomly displaced supercells, without the long-range forces of Born charges, which need a gap.", "In r²SCAN the crystal has no gap, or one of under 0.1 eV. Heat that electrons carry, which is most of a good metal's, is left out, and so is their scattering of phonons. In our test, InAs, InSb and black phosphorus, whose calculated gaps are under 0.1 eV, came within 13% of their measured conductivities. Cu, TiC and θ-TaN came within 15% of the lattice's part in published calculations that have that scattering, but W was 4 times as high. Al was about 2 to 3.5 times as high as published even without it. TiN, HfN, TaC and NbC, which were checked for their high values, were 4 to 9 times as high as published lattice parts.", "The strongest bonds set the cubic forces' share, which says little of a loosely held atom.", "The carriers' medians are weighted by the heat that each mode carries, and that of the free path needn't be the product of the other two. These medians follow whichever modes still carry the heat, so more scattering can raise them.", "Branches are counted from the lowest at each wavevector.", "The phonons' mesh has 1,331 wavevectors, and a listed mode's share of the heat is that of all its equivalent wavevectors together. The modes nearest Γ also stand for the longer waves that the mesh misses, so their shares, and those of the lowest frequencies, depend on the mesh.", "Tunnelling between branches is in the conductivity, and is left out of the shares of the heat and of the medians. Tunnelling isn't calculated again for any figure in grains, with one isotope or without four-phonon scattering.", "The grains' walls are taken to scatter every phonon.", "This cell is nearly made up of copies of a smaller one, whose branches it folds together, so tunnelling's share isn't settled. In our test, on structures that a learned potential relaxed and with its forces, practically pure MgO, Si and AlN in cells of 16 to 64 atoms got 11 to 25% less conductivity than in their own cells, and up to 22% of it counted as tunnelling, against under 1%.", "The heat capacity and the diffusivity too are the vibrations' alone.", "The supercells' electrons are smeared by 0.2 eV, which weakens any anomaly that comes from the Fermi surface.", "Wavevectors q are in the reciprocal axes of the conventional cell.", "The values leave out spin–orbit coupling."], "caution": "Some of these results are doubtful; see the notes after them.", "structure": {"cell": {"a": 6.325}, "sites": [["Ti", "2a", 0, 0, 0], ["W", "6b", 0, 0.5, 0.5], ["W", "8c", 0.25, 0.25, 0.25]], "relaxed_in": "r²SCAN", "starting_structure": "an ordered model of a disordered alloy, made by putting other elements into a structure from the Materials Project or the Crystallography Open Database and relaxing it with the learned potential PET-OMat"}, "values": {"conductivity_W_per_m_K": 34, "isotopically_pure_conductivity_W_per_m_K": 36, "conductivity_in_100_nm_grains_W_per_m_K": 20, "lattice_thermal_diffusivity_mm2_per_s": 13, "isochoric_heat_capacity_MJ_per_m3_K": 2.58, "heat_carriers": {"median_free_path_nm": 75, "median_speed_km_per_s": 2.7, "median_lifetime_ps": 27, "percent_of_heat_capacity_that_carries_half_the_heat": 5.4}, "frequency_below_which_heat_is_carried_cm-1": {"50%": 102, "90%": 166}, "percent_of_heat_by_frequency_cm-1": {"0 to 40": 9, "40 to 60": 7, "60 to 80": 11, "80 to 100": 21, "100 to 120": 18, "120 to 140": 12, "140 to 160": 10, "160 to 180": 7, "180 to 200": 4, "over 200": 1}, "percent_of_heat_by_branch": {"1": 21, "2": 20, "3": 28, "4": 4, "5": 5, "6": 3, "7 to 24": 19}, "modes_that_carry_the_most_heat": [{"branch": 3, "at": "q = (1/11, 1/11, 0)", "equivalent_wavevectors": 12, "frequency_cm-1": 34, "speed_km_per_s": 5.0, "lifetime_ps": 110, "percent_of_heat": 4.4}, {"branch": 3, "at": "q = (3/11, 2/11, 1/11)", "equivalent_wavevectors": 48, "frequency_cm-1": 88, "speed_km_per_s": 4.6, "lifetime_ps": 31, "percent_of_heat": 2.7}, {"branch": 3, "at": "q = (2/11, 1/11, 1/11)", "equivalent_wavevectors": 24, "frequency_cm-1": 59, "speed_km_per_s": 4.9, "lifetime_ps": 38, "percent_of_heat": 2.2}, {"branch": 3, "at": "q = (4/11, 3/11, 1/11)", "equivalent_wavevectors": 48, "frequency_cm-1": 117, "speed_km_per_s": 4.1, "lifetime_ps": 29, "percent_of_heat": 2.1}, {"branch": 3, "at": "q = (3/11, 1/11, 0)", "equivalent_wavevectors": 24, "frequency_cm-1": 78, "speed_km_per_s": 4.9, "lifetime_ps": 29, "percent_of_heat": 1.5}, {"branch": 3, "at": "q = (4/11, 1/11, 1/11)", "equivalent_wavevectors": 24, "frequency_cm-1": 102, "speed_km_per_s": 4.6, "lifetime_ps": 31, "percent_of_heat": 1.3}, {"branch": 3, "at": "q = (4/11, 2/11, 0)", "equivalent_wavevectors": 24, "frequency_cm-1": 106, "speed_km_per_s": 4.5, "lifetime_ps": 33, "percent_of_heat": 1.3}, {"branch": 3, "at": "q = (5/11, 2/11, 1/11)", "equivalent_wavevectors": 48, "frequency_cm-1": 126, "speed_km_per_s": 3.7, "lifetime_ps": 22, "percent_of_heat": 1.3}], "heat_capacity_weighted_anharmonic_linewidth_percent_of_frequency": 0.25, "cubic_forces_at_classical_thermal_displacements_percent_of_harmonic": 10, "four_phonon_percent_of_heat_carrying_phonons_scattering": 10, "tunnelling_percent_of_conductivity": null}, "ground_state": {"method": "r²SCAN", "program": "dft", "energy_above_hull_meV_per_atom": 7, "magnetic_order": "none"}, "notes_on_the_results": {"notes": ["Its phonons live so long that scattering by electrons, which is left out, may well dominate. So the conductivity may be several times too high, and fall too fast with temperature.", "The conductivity would be 15% higher without four-phonon scattering, and 5% lower in the relaxation-time approximation.", "Our own correction for the longest sound waves, which phono3py's mesh samples poorly, gives 4% of the conductivity.", "A separate calculation of its harmonic spectrum, by frozen waves, found no imaginary mode at its own wavevectors.", "The remaining notes are on the crystal's structure and ground state.", "The crystal lies 7 meV per atom above another structure of this formula, one from OQMD in space group P4/mmm."]}, "run_times": {"this_property": ["Drawing of randomly displaced supercells: 1 s on 4 vCPUs (AMD EPYC).", "r²SCAN single point, 66 runs: from 15 s (24 atoms, 45 k-points) to 2.1 min (40 atoms, 96 k-points) on 16 vCPUs, summing to 33 min.", "phono3py and FourPhonon, phonon Boltzmann transport with three-phonon scattering and randomly sampled four-phonon processes, after a fit of force constants to given forces (8 atoms, 1,331 three-phonon q-points): 96 s on 16 vCPUs (AMD EPYC).", "Together these used 9.1 vCPU-hours."]}}